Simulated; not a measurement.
{"subject": "A step of wet etching: the Ge–Si bond of Ge(SiH₃)₂F–SiH₃, attacked in water by peracetic acid, as an oxidant, with 3 further water molecules", "context": "The cluster is a free molecule that stands for one site of SiGe, with no lattice to hold it. The etchant is met in mixtures of HF, H₂O₂ and acetic acid. Clusters and etchants are crossed systematically, so this needn't be a workable etch, and one step's rate isn't a film's etch rate.", "cluster_smiles": "[F][Ge:1]([SiH3])([SiH3])[SiH3:2]", "etchant_smiles": "[OH:3][O:4]C(C)=O", "numbered_atoms": "1 is the centre, 2 leaves it, and 3 or an atom like it attacks, and parts from 4. Protons on N, O, S and halogens are free to move, so the names are of the starting forms.", "total_charge": 0, "method": {"search": "A learned potential (OrbMol-v2), with a correction for the solvent that we fitted to DFT, searched at random for the complexes, intermediates and saddles, with protons passing directly or by way of the other molecules. It kept only paths on which the named etchant breaks the named bond, though a water may bind the centre too, and which leave the cluster's other bonds whole. So an attack by another of the molecules, on another bond or on a capping group may be faster. Most of that search ran on a quicker network that we taught to copy the potential, which then refined the lowest. All structures are closed shells, so no path by way of radicals, or of the solid's own electrons and holes, was searched.", "structures_and_vibrations": "B3LYP-D4 in PySCF, in a C-PCM continuum of water with SMD's radii (but at least 2 Å for metals), then converged the lowest candidates, followed each saddle downhill to both its ends by relaxations in short steps, and gave the vibrations, by differences of its forces. Its basis is def2-SVP on H to F, and def2-TZVP on heavier atoms without the main groups' f functions, with diffuse functions on N, chalcogens and halogens. Every structure, vibration and energy here is from DFT or beyond. ", "energies": "Final energies are single points by PySCF, in the def2-TZVPD basis with density fitting, in SMD's continuum of water at 25 °C, with SMD18's radii for Br and I and at least 2 Å for each metal. Elements past Kr have def2's scalar-relativistic core potentials, and there is no other relativity, no spin–orbit coupling and no counterpoise correction. The second continuum is C-PCM, with 1.2 times the van der Waals radii (1.32 Å for H, and at least 2.4 Å for metals) and no surface tensions. The values in a vacuum are on the same structures. There most ions with two or more negative charges don't bind their last electrons, which only the basis holds in. CCSD(T) is a composite estimate of its basis limit in a vacuum, with ωB97M-V's solvation energy added: Hartree–Fock in quadruple zeta, MP2's correlation extrapolated from triple and quadruple zeta (both by PySCF), and Psi4's DLPNO-CCSD(T) less its local MP2 in triple zeta, with its normal cut-offs, but for a tight one on pairs and looser ones on triples. The bases are jun-cc-pV(n+d)Z for H, B to F and Al to Cl, cc-pwCVnZ for the d block, and aug-cc-pwCVnZ less its highest diffuse shell for the heavier p block, with core potentials from Cu on. The d block's outer cores and the heavier p block's d shells are correlated, and other cores are frozen. On 14 small reactions of ours, the local approximation was 0.014 eV (0.6% of their mean size) from canonical CCSD(T) on average, and at most 0.04 eV (3%), and bound every complex a little too weakly.", "charges_and_bond_orders": "Charges, Wiberg's bond orders (both in intrinsic atomic orbitals) and frontier levels are ωB97M-V's in SMD. Atoms are numbered by their lines in that point's own structure, and angles are in degrees.", "free_energies": "A free energy adds to each method's energy the zero-point and thermal terms of a rigid rotor and harmonic oscillator, with Grimme's free-rotor entropy for soft modes, at 1 mol/L. Each state is the lowest arrangement that was found for it, with no symmetry number or entropy of conformers, so values are for one bond. Changes of conformer and of hydrogen bonds, the moves of protons away from an intermediate's centre or within the reactants' and products' complexes, and a metal's uptake of water are all taken to be fast.", "barriers_and_rates": "The barrier is the largest rise in free energy along the path, from the separate reactants, their complex, or any intermediate that is reached before that rise's top. B3LYP-D4, with estimated thermal terms, judges which minima off the path are so reached. But where such a minimum seemed deep enough to raise the barrier, and its way in lay within about 30 kJ/mol of that top, ωB97M-V at 25 °C settles it for all methods. Every method's barrier is along the path that is lowest by ωB97M-V, which needn't be its own lowest. Rates are Eyring's, with no tunnelling or recrossing. The continuum is that of pure water at 25 °C at every temperature, which is a rough stand-in for a hot or concentrated bath, and its own entropy is counted in the energy. Bringing molecules together costs a gas's entropy here, so a barrier from the separate reactants probably grows too fast with temperature, by roughly 15 kJ/mol in 100 K, and these rates give no reliable activation energy."}, "known_errors": "These calculations missed their check against measurements, in every method. On 31 measured rates of molecules in water, ωB97M-V's barriers are 13 kJ/mol (17%) off on average, which is over a hundredfold in rate. It orders 49 of 53 clearly different pairs of molecules' rates rightly, but its differences are about as far off as the measured ones are large. Against 19 etch rates of Si, Ge and their compounds, each taken as one site's barrier, it's 27 kJ/mol (30%) off, and orders only 16 of 21 clear pairs rightly, so it doesn't predict selectivities. Its 22 activation energies are 30 kJ/mol (51%) too low on average. No molecule tested an oxidation, fluoride's attack on Si, or any bond of Si or Ge but Si–O, and nothing tested HfO₂, ZrO₂, a low-k film or any III–V compound but AlN. For bonds of Ge, ωB97M-V rightly makes SiGe slower than Si in TMAH, but with a barrier 40 kJ/mol (46%) too high. That of Ge in H₂O₂ is 57 (83%) too high, which wrongly makes it slower than Si there, though it really etches far faster. In our oxidations by peroxides, ωB97M-V is on average 14 kJ/mol (about 12% of the barrier) above CCSD(T) at 100 highest saddles whose O–O is over 1.7 Å, by up to 49, but on average level with it at 292 shorter ones. So a barrier with a long O–O is probably too high, and its choice between two mechanisms with unlike O–O lengths is unreliable. The products' complex is the lowest oxidised form that was found, which may lie further steps beyond the last saddle. In our own tests, three new searches in place of the one, with an earlier and less thorough way of following them up, moved 102 barriers by 4 kJ/mol (6%) on average, 13 of them by over 10, and by at most 26. Converging and vibrating the structures again in a triple-zeta basis on every atom moved 21 smaller cases' barriers by 1.2 kJ/mol (1.4%) on average, and by at most 4. The forces leave out the grid's response. Adding it, on a finer grid, moved 34 structures' free energies by 0.3 kJ/mol on average (0.4% of a typical barrier), and by at most 3.", "separate_reactants": {"about": "The zero of every level is the cluster alone at 1 mol/L, and the etchant together with its waters at 1 mol/L, each in the continuum.", "cluster": {"centre": "Ge2", "centre's_charge": 0.37, "centre's_neighbours": [{"atoms": "Ge2–Si5", "group": "SiH₃, which leaves", "length_ang": 2.404, "bond_order": 0.96, "charge": 0.45}, {"atoms": "Ge2–F1", "group": "F", "length_ang": 1.836, "bond_order": 0.57, "charge": -0.61, "hydrogen_bonds_accepted": 0, "angle_from_the_leaving_atom": 103}, {"atoms": "Ge2–Si3", "group": "SiH₃", "length_ang": 2.404, "bond_order": 0.96, "charge": 0.44, "angle_from_the_leaving_atom": 115}, {"atoms": "Ge2–Si4", "group": "SiH₃", "length_ang": 2.403, "bond_order": 0.96, "charge": 0.45, "angle_from_the_leaving_atom": 116}], "highest_filled_eV": -9.621, "lowest_empty_eV": 0.574}, "etchant_with_its_waters": {"molecules": "C₂H₄O₃ + 3 H₂O", "highest_filled_eV": -11.032}}, "mechanism": "oxidation in several steps", "lowest_path_found": [{"point": "the reactants' complex", "molecules": "GeSi₃H₉F + C₂H₄O₃ + 3 H₂O", "free_energy_at_25_C_kJ_per_mol": {"ωB97M-V": 17.6, "PBE0-D3(BJ)": 25.4, "r²SCAN-D4": 22.9, "LC-ωPBE-D3(BJ)": 20.0, "ωB97M-V in C-PCM": 26.2}, "energy_without_thermal_terms_by_ωB97M-V_kJ_per_mol": -46.0, "centre": "Ge2", "centre's_charge": 0.34, "centre's_neighbours": [{"atoms": "Ge2–Si5", "group": "SiH₃, which leaves", "length_ang": 2.397, "bond_order": 0.97, "charge": 0.45}, {"atoms": "Ge2–F1", "group": "F", "length_ang": 1.917, "bond_order": 0.46, "charge": -0.61, "hydrogen_bonds_accepted": 1, "angle_from_the_leaving_atom": 95}, {"atoms": "Ge2–Si3", "group": "SiH₃", "length_ang": 2.398, "bond_order": 0.97, "charge": 0.46, "angle_from_the_leaving_atom": 125}, {"atoms": "Ge2–Si4", "group": "SiH₃", "length_ang": 2.399, "bond_order": 0.97, "charge": 0.45, "angle_from_the_leaving_atom": 115}]}, {"point": "saddle 1", "what": "Between the two ends of its descents, Si5–O6 forms and H23 moves from O6 to O11.", "unstable_mode_per_cm": "60i", "that_mode_mostly_changes": ["Si5–O6", "O6–H23"], "free_energy_at_25_C_kJ_per_mol": {"ωB97M-V": 73.8, "PBE0-D3(BJ)": 69.2, "r²SCAN-D4": 62.1, "LC-ωPBE-D3(BJ)": 76.8, "ωB97M-V in C-PCM": 83.7}, "energy_without_thermal_terms_by_ωB97M-V_kJ_per_mol": 12.0, "centre": "Ge2", "centre's_charge": 0.33, "centre's_neighbours": [{"atoms": "Ge2–Si5", "group": "SiH₃(O), which leaves", "length_ang": 2.395, "bond_order": 0.93, "charge": 0.54}, {"atoms": "Ge2–F1", "group": "F", "length_ang": 1.861, "bond_order": 0.53, "charge": -0.58, "hydrogen_bonds_accepted": 1, "angle_from_the_leaving_atom": 114}, {"atoms": "Ge2–Si3", "group": "SiH₃", "length_ang": 2.407, "bond_order": 0.97, "charge": 0.43, "angle_from_the_leaving_atom": 114}, {"atoms": "Ge2–Si4", "group": "SiH₃", "length_ang": 2.405, "bond_order": 0.97, "charge": 0.44, "angle_from_the_leaving_atom": 114}], "other_changing_bonds": [{"atoms": "Si5–O6", "length_ang": 2.13, "bond_order": 0.23}, {"atoms": "O6–H23", "length_ang": 1.403, "bond_order": 0.27}, {"atoms": "O11–H23", "length_ang": 1.076, "bond_order": 0.57}]}, {"point": "intermediate 1", "what": "an intermediate with the bond whole", "molecules": "GeSi₃C₂H₁₂O₃F⁻ + H₃O⁺ + 2 H₂O", "free_energy_at_25_C_kJ_per_mol": {"ωB97M-V": 73.5, "PBE0-D3(BJ)": 68.3, "r²SCAN-D4": 57.0, "LC-ωPBE-D3(BJ)": 81.6, "ωB97M-V in C-PCM": 80.7}, "energy_without_thermal_terms_by_ωB97M-V_kJ_per_mol": 9.9, "centre": "Ge2", "centre's_charge": 0.27, "centre's_neighbours": [{"atoms": "Ge2–Si5", "group": "SiH₃(O), which leaves", "length_ang": 2.411, "bond_order": 0.86, "charge": 0.62}, {"atoms": "Ge2–F1", "group": "F", "length_ang": 1.891, "bond_order": 0.49, "charge": -0.57, "hydrogen_bonds_accepted": 1, "angle_from_the_leaving_atom": 119}, {"atoms": "Ge2–Si3", "group": "SiH₃", "length_ang": 2.408, "bond_order": 0.97, "charge": 0.43, "angle_from_the_leaving_atom": 112}, {"atoms": "Ge2–Si4", "group": "SiH₃", "length_ang": 2.407, "bond_order": 0.97, "charge": 0.43, "angle_from_the_leaving_atom": 114}]}, {"point": "saddle 2", "what": "Between the two ends of its descents, Ge2–O6 forms, Ge2–Si5 breaks, O6–O7 breaks and H30 moves from O13 to O10.", "unstable_mode_per_cm": "409i", "that_mode_mostly_changes": ["O6–O7", "Ge2–O6"], "free_energy_at_25_C_kJ_per_mol": {"ωB97M-V": 84.9, "PBE0-D3(BJ)": 72.5, "r²SCAN-D4": 46.4, "LC-ωPBE-D3(BJ)": 103.6, "ωB97M-V in C-PCM": 92.6}, "energy_without_thermal_terms_by_ωB97M-V_kJ_per_mol": 25.5, "centre": "Ge2", "centre's_charge": 0.26, "centre's_neighbours": [{"atoms": "Ge2–Si5", "group": "SiH₃(O), which leaves", "length_ang": 2.468, "bond_order": 0.73, "charge": 0.7}, {"atoms": "Ge2–F1", "group": "F", "length_ang": 1.896, "bond_order": 0.48, "charge": -0.57, "hydrogen_bonds_accepted": 1, "angle_from_the_leaving_atom": 124}, {"atoms": "Ge2–Si3", "group": "SiH₃", "length_ang": 2.411, "bond_order": 0.97, "charge": 0.43, "angle_from_the_leaving_atom": 110}, {"atoms": "Ge2–Si4", "group": "SiH₃", "length_ang": 2.41, "bond_order": 0.97, "charge": 0.43, "angle_from_the_leaving_atom": 112}, {"atoms": "Ge2–O6", "group": "O(O)(Si)", "length_ang": 2.727, "bond_order": 0.13, "charge": -0.54, "hydrogen_bonds_accepted": 1, "angle_from_the_leaving_atom": 40}], "other_changing_bonds": [{"atoms": "Si5–O6", "length_ang": 1.803, "bond_order": 0.44}, {"atoms": "O6–O7", "length_ang": 1.575, "bond_order": 0.81}]}, {"point": "the products' complex", "molecules": "GeSi₃H₉OF + C₂H₄O₂ + 3 H₂O", "free_energy_at_25_C_kJ_per_mol": {"ωB97M-V": -430.3, "PBE0-D3(BJ)": -404.8, "r²SCAN-D4": -414.1, "LC-ωPBE-D3(BJ)": -423.2, "ωB97M-V in C-PCM": -424.2}, "energy_without_thermal_terms_by_ωB97M-V_kJ_per_mol": -495.0, "centre": "Ge2", "centre's_charge": 0.88, "centre's_neighbours": [{"atoms": "Ge2–Si5", "group": "SiH₃(O), which leaves", "length_ang": 3.165, "bond_order": 0, "charge": 1.0}, {"atoms": "Ge2–F1", "group": "F", "length_ang": 1.829, "bond_order": 0.56, "charge": -0.61, "hydrogen_bonds_accepted": 0}, {"atoms": "Ge2–Si3", "group": "SiH₃", "length_ang": 2.407, "bond_order": 0.93, "charge": 0.44}, {"atoms": "Ge2–Si4", "group": "SiH₃", "length_ang": 2.409, "bond_order": 0.94, "charge": 0.45}, {"atoms": "Ge2–O6", "group": "O(Si)", "length_ang": 1.823, "bond_order": 0.71, "charge": -0.95, "hydrogen_bonds_accepted": 1}]}], "barrier": {"at_25_C_kJ_per_mol": {"ωB97M-V": 84.9, "PBE0-D3(BJ)": 72.5, "r²SCAN-D4": 62.1, "LC-ωPBE-D3(BJ)": 103.6, "ωB97M-V in C-PCM": 92.6}, "range_over_the_methods_kJ_per_mol": 41.5, "that_range_as_percent_of_ωB97M-V's_barrier": 49, "by_ωB97M-V_it_runs": "from the separate reactants to saddle 2", "its_parts_by_ωB97M-V_kJ_per_mol": {"energy_in_a_vacuum": 17.0, "the_continuum": 8.5, "zero_point_energy": 3.1, "thermal_enthalpy": -1.9, "minus_T_times_entropy": 58.1}, "the_same_rise_by_the_structures'_B3LYP-D4_kJ_per_mol": 74.8}, "rates": [{"celsius": 25, "barrier_by_ωB97M-V_kJ_per_mol": 84.9, "log10_of_the_rate_per_second_with_1_mol_per_L_of_etchant": {"ωB97M-V": -2.1, "PBE0-D3(BJ)": 0.1, "r²SCAN-D4": 1.9, "LC-ωPBE-D3(BJ)": -5.4, "ωB97M-V in C-PCM": -3.4}, "log10_of_the_dilute_rate_constant_from_the_separate_reactants_by_ωB97M-V_L_per_mol_s": -2.1}, {"celsius": 80, "barrier_by_ωB97M-V_kJ_per_mol": 95.8, "log10_of_the_rate_per_second_with_1_mol_per_L_of_etchant": {"ωB97M-V": -1.3, "PBE0-D3(BJ)": 0.5, "r²SCAN-D4": 2.0, "LC-ωPBE-D3(BJ)": -4.1, "ωB97M-V in C-PCM": -2.5}}], "net_reaction": {"about": "That bond's reaction with the neutral reagent, between separate molecules in the continuum with no explicit water, each at 1 mol/L but for water, which is pure. The path's own products may differ from these, as by taking up water. Against eight measured equilibria, ωB97M-V's net reactions are 28 kJ/mol (109%) too favourable for the four in which HF replaces a borate's OH, and 6 (47%) off on average for the rest.", "smiles": "CC(=O)OO + [F][Ge]([SiH3])([SiH3])[SiH3] >> CC(=O)O + [F][Ge]([SiH3])([SiH3])[O][SiH3]", "free_energy_at_25_C_kJ_per_mol": {"ωB97M-V": -442.5, "PBE0-D3(BJ)": -417.8, "r²SCAN-D4": -423.4, "LC-ωPBE-D3(BJ)": -435.9, "CCSD(T)": -446.5, "ωB97M-V in C-PCM": -440.0}, "energy_without_thermal_terms_by_ωB97M-V_kJ_per_mol": -448.8}, "other_saddles_or_held_points": {"about": "These are the structures' own B3LYP-D4 energies, with no thermal terms, above the reactants' complex. None is on the paths above.", "list": [{"between": ["the reactants' complex", "the products' complex"], "is_a_saddle": true, "energy_kJ_per_mol": 65.8, "changing_bonds_ang": ["Ge–Si 2.53", "Ge–O 2.62", "Si–O 1.84", "O–O 1.58"]}]}, "starts_in_the_search": 7463, "series": ["Ge–SiH₃, with F or SiH₃ on the centre, in which what changes is the number of SiH₃ groups on the centre", "MF with three M′H₃ groups, one of which leaves, in which what changes is the elements M and M′", "Ge(SiH₃)₂F–SiH₃ with each etchant"], "structures_ang": {"the separate cluster": ["F 1.434 1.376 1.037", "Ge 0.258 0.251 0.186", "Si -0.240 -1.398 1.863", "Si 1.549 -0.556 -1.673", "Si -1.567 1.710 -0.377", "H -0.883 -0.749 3.033", "H 1.014 -2.068 2.290", "H -1.166 -2.399 1.275", "H 2.745 -1.278 -1.171", "H 0.705 -1.481 -2.471", "H 1.975 0.588 -2.517", "H -1.080 2.810 -1.246", "H -2.149 2.275 0.866", "H -2.597 0.920 -1.098"], "the reactants' complex": ["F 0.260 -1.406 2.473", "Ge 0.155 -1.693 0.580", "Si 2.384 -0.962 0.086", "Si -0.167 -4.070 0.599", "Si -1.835 -0.392 0.274", "O 1.412 2.759 1.559", "O 0.263 3.278 0.884", "C 0.040 2.697 -0.314", "C -1.085 3.376 -1.032", "O 0.696 1.764 -0.731", "O 0.263 0.328 -3.068", "O 0.425 1.124 3.342", "O 0.088 -2.153 -1.952", "H 2.782 0.105 1.033", "H 2.538 -0.500 -1.312", "H 3.277 -2.133 0.298", "H -1.327 -4.431 -0.256", "H 1.044 -4.756 0.078", "H -0.426 -4.535 1.986", "H -2.974 -1.187 0.805", "H -2.090 -0.078 -1.150", "H -1.739 0.866 1.054", "H 1.000 2.119 2.232", "H -0.642 4.047 -1.786", "H -1.685 2.619 -1.553", "H -1.709 3.967 -0.350", "H 0.371 0.904 -2.278", "H -0.579 0.602 -3.463", "H 0.355 0.192 3.027", "H -0.478 1.375 3.592", "H -0.744 -2.551 -2.249", "H 0.126 -1.273 -2.410"], "saddle 1": ["F 0.262 -1.093 1.493", "Ge 1.879 -1.066 0.573", "Si 3.136 0.478 1.926", "Si 2.568 -3.349 0.885", "Si 1.694 -0.396 -1.719", "O -0.225 0.469 -1.394", "O -1.236 -0.501 -1.085", "C -2.437 -0.226 -1.607", "C -3.426 -1.305 -1.278", "O -2.684 0.776 -2.258", "O -0.527 2.332 0.212", "O -2.792 3.182 -0.754", "O -0.812 1.158 2.497", "H 3.166 0.027 3.341", "H 2.513 1.824 1.859", "H 4.527 0.557 1.409", "H 3.947 -3.525 0.361", "H 1.650 -4.261 0.155", "H 2.548 -3.695 2.329", "H 1.899 1.038 -2.054", "H 3.124 -0.897 -1.955", "H 0.967 -1.295 -2.649", "H -0.369 1.509 -0.462", "H -3.790 -1.737 -2.224", "H -4.284 -0.846 -0.764", "H -2.989 -2.093 -0.653", "H -1.400 2.751 -0.084", "H -0.655 1.938 1.143", "H -2.871 2.455 -1.406", "H -2.727 3.994 -1.281", "H -0.234 1.508 3.193", "H -0.424 0.288 2.249"], "intermediate 1": ["F 0.240 -2.194 -0.134", "Ge 1.318 -1.188 -1.318", "Si 0.946 -2.443 -3.339", "Si 3.485 -1.640 -0.372", "Si 0.854 1.159 -1.618", "O -0.285 0.945 -0.109", "O -0.987 2.191 0.183", "C -2.276 2.017 0.456", "C -2.981 3.322 0.670", "O -2.822 0.922 0.520", "O 0.986 0.579 2.304", "O -0.860 -1.025 3.378", "O -1.860 -1.419 1.113", "H -0.380 -2.110 -3.922", "H 2.002 -2.136 -4.337", "H 0.983 -3.896 -3.030", "H 3.807 -3.089 -0.416", "H 3.490 -1.189 1.046", "H 4.523 -0.887 -1.122", "H -0.277 1.617 -2.472", "H 1.623 2.237 -0.934", "H 1.877 0.947 -2.776", "H -1.434 -0.519 3.975", "H -3.724 3.441 -0.135", "H -3.520 3.278 1.628", "H -2.287 4.171 0.660", "H 1.822 0.112 2.153", "H 0.585 0.687 1.405", "H -0.133 -0.401 3.096", "H -2.148 -0.507 0.782", "H -1.503 -1.275 2.094", "H -1.067 -1.705 0.571"], "saddle 2": ["F 0.259 -2.252 -0.060", "Ge 1.283 -1.181 -1.244", "Si 0.827 -2.389 -3.281", "Si 3.484 -1.642 -0.376", "Si 0.922 1.232 -1.613", "O -0.157 0.890 -0.209", "O -0.947 2.172 0.250", "C -2.235 1.951 0.402", "C -2.999 3.213 0.694", "O -2.775 0.850 0.308", "O 1.041 0.570 2.284", "O -0.931 -0.869 3.378", "O -1.858 -1.433 1.114", "H -0.574 -2.146 -3.713", "H 1.748 -1.960 -4.365", "H 1.009 -3.845 -3.043", "H 3.829 -3.082 -0.498", "H 3.511 -1.263 1.063", "H 4.495 -0.835 -1.105", "H -0.130 1.703 -2.556", "H 1.678 2.347 -0.974", "H 2.000 0.848 -2.661", "H -1.512 -0.286 3.892", "H -3.630 3.431 -0.182", "H -3.658 3.035 1.556", "H -2.336 4.065 0.886", "H 1.854 0.048 2.197", "H 0.687 0.647 1.367", "H -0.164 -0.302 3.082", "H -2.142 -0.550 0.707", "H -1.528 -1.215 2.089", "H -1.050 -1.753 0.611"], "the products' complex": ["F 1.223 3.309 -1.494", "Ge 0.697 1.583 -1.189", "Si -1.410 1.439 -2.344", "Si 2.711 0.334 -1.618", "Si -0.397 2.799 1.521", "O 0.462 1.712 0.615", "O -0.378 -1.000 -0.759", "C 0.178 -2.102 -0.686", "C 0.003 -3.174 -1.718", "O 0.995 -2.412 0.293", "O 1.331 -0.541 2.012", "O -2.213 -0.324 1.290", "O -0.872 -0.912 3.594", "H -1.692 2.765 -2.949", "H -2.479 1.080 -1.388", "H -1.285 0.421 -3.413", "H 3.589 1.189 -2.452", "H 3.364 0.022 -0.326", "H 2.368 -0.911 -2.343", "H -0.687 2.169 2.828", "H -1.661 3.153 0.827", "H 0.393 4.036 1.737", "H 1.083 0.286 1.541", "H -0.112 -4.156 -1.238", "H 0.919 -3.210 -2.332", "H -0.854 -2.951 -2.364", "H 1.109 -1.640 0.971", "H 0.608 -0.669 2.677", "H -1.557 -0.512 0.587", "H -2.968 -0.894 1.082", "H -1.448 -0.698 2.817", "H -1.019 -0.189 4.223"]}, "run_times": ["search by a learned potential (OrbMol-v2) plus a model of solvation (32 atoms): 874 s on 32 vCPUs (Intel Xeon).", "convergence of saddles, with the descents to their ends, by B3LYP-D4 in C-PCM water, in PySCF, 4 runs (32 atoms): 1,278 to 1,974 s each on 16 vCPUs (AMD EPYC).", "relaxation of the lowest candidates by B3LYP-D4 in C-PCM water, in PySCF, 4 runs (32 atoms): 222 to 680 s each on 16 vCPUs (AMD EPYC, Intel Xeon).", "vibrations by B3LYP-D4 in C-PCM water, in PySCF, 5 runs (32 atoms): 892 to 1,174 s each on 32 vCPUs (AMD EPYC, Intel Xeon).", "def2-TZVPD single points in PySCF, in four functionals in SMD water, and in ωB97M-V also in C-PCM and a vacuum, 6 runs (32 atoms): 837 to 1,310 s each on 8 vCPUs (AMD EPYC).", "search by a learned potential (OrbMol-v2) plus a model of solvation, 3 runs (14 to 18 atoms): 89 to 634 s each on 16 vCPUs (AMD EPYC).", "relaxation of the lowest candidates by B3LYP-D4 in C-PCM water, in PySCF, 4 runs (8 to 18 atoms): 30 to 246 s each on 4 vCPUs (AMD EPYC).", "vibrations by B3LYP-D4 in C-PCM water, in PySCF, 3 runs (14 to 18 atoms): 138 to 214 s each on 16 vCPUs (AMD EPYC).", "search by a learned potential (OrbMol-v2) plus a model of solvation, 2 runs (8 to 9 atoms): 22 to 279 s each on 4 vCPUs (AMD EPYC).", "vibrations by B3LYP-D4 in C-PCM water, in PySCF, 2 runs (8 to 9 atoms): 50 to 58 s each on 4 vCPUs (AMD EPYC).", "relaxation of the lowest candidates by B3LYP-D4 in C-PCM water, in PySCF (15 atoms): 174 s on 8 vCPUs (AMD EPYC).", "def2-TZVPD single points in PySCF, in four functionals in SMD water, and in ωB97M-V also in C-PCM and a vacuum, 5 runs (8 to 18 atoms): 44 to 325 s each on 4 vCPUs (AMD EPYC)."]}